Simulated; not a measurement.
{"film": "amorphous In–Zn oxide (In:Zn = 2:1)", "defect": "one added H", "method": "Plane-wave PAW DFT in VASP 6.6.1, with the potentials In_d, Ga_d_GW, Zn, O and H, at 450 eV, in a periodic amorphous cell of about 72 metal atoms, made self-consistent at the one k-point (¼, ¼, ¼). Each run begins with a rough one in PBEsol, which in a charged cell gives a BRMIX warning, as it starts from neutral atoms. Every run is a single point at a structure that r²SCAN relaxed in our DFT code, in a cell that a learned potential had quenched. A defect's structure is a minimum from a search about one site. It needn't be the lowest there, nor its charge the stable one. The cell has one defect for about 100 O, and a uniform background cancels any charge. Its O are matched to the perfect film's by the least movement, which also names any vacant site, and a distance from the defect is from the nearest of that site and its H. r²SCAN and LAK are meta-GGAs, and HSE06 is a screened hybrid. A quadrupole coupling, as NMR sees it, is C_Q = eQV_zz/h, where V_zz is the largest principal value in size of the electric field gradient at the nucleus, with the atoms at rest and no spin. η is that tensor's asymmetry, from 0 to 1, and near 1 the sign of C_Q means little. Q is 2.85783 for ²H, −25.58 for ¹⁷O, 772 for ¹¹⁵In, 107 for ⁷¹Ga and 122 for ⁶⁷Zn, in mb (Pyykkö, Mol. Phys. 116, 1328, 2018), the last good to 8%. The cores are frozen, so their polarisation is left out. The atoms described are any H, any hydroxyl's O, the nearest metal to any H on metal and, where electrons are trapped, the nearby metal or pair of metals whose spheres gain most s electrons in r²SCAN. Beside an H, those must also match the metals that hold the electrons in our DFT code. If that leaves no O or no metal, the most changed one is added, which is that within 4 Å whose 1s level the defect moves most, up or down. In, Ga and Zn count as bonded to O within 2.65, 2.35 and 2.5 Å, and to H within 2.45, 2.2 and 2.25, and H to O within 1.3.", "film's_making": "The film is modelled by 8 cubic, periodic and stoichiometric cells of 168 atoms, with no surface and no hydrogen of their own. A learned potential cooled each from a melt, at 30 K/ps from 1,900 to 700 K, at no pressure. Most compositions were cooled more slowly, but those like this one then tend to crystallise. r²SCAN relaxed the cells to zero pressure, though a cube keeps a shear stress of about 1 GPa, and aged them: it put a vacancy (neutral, and +2) or a proton at each O, or a hydride beside each metal atom, relaxed, undid that and relaxed again, and kept any form that was over 0.04 eV lower with no O–O or metal–metal bond. A wider search can still find lower ones. A sputtered or ALD film isn't made so, and its structure may differ.", "known_errors": "Against PySCF's r²SCAN with all electrons in 11 small molecules, the gradients at In, Ga and Zn were on average 10 to 12% too small with the usual potentials, and 2 to 4% with semicore ones, which free the next s and p shells. With either they were about 4% too small at O, and 3% too large at H. In four cells of amorphous InGaZnO₄, semicore potentials raised In's by 10%, Ga's by 9% and Zn's by 4%. No value here is corrected for that. In five defects' cells with the usual potentials, a cutoff of 600 eV or four k-points moved an element's in r²SCAN by under 1% on average. No larger cell was tried, and no second code has repeated a film.", "lab_check": "Against seven measured couplings of Zn, Ga and O in crystalline oxides and hydroxides, r²SCAN's median miss was 20%, which misses our bar of 15%, LAK's 20% and HSE06's 18%. r²SCAN's were 20 to 26% too small at three Ga, 43% at the one Zn, and up to 17% too large at three O. With semicore potentials, which we tried afterwards, its median miss was 18%. We found none at In or H, or in a film.", "series": "Quadrupole couplings: added H atoms in amorphous In–Zn oxide (In:Zn = 2:1)", "cell": {"name": "cell 1, site 102", "atoms_with_no_defect": "In48 Zn24 O96", "side_Å": 13.05, "film's_density_g/cm³": 6.48}, "charge": "−1", "hydrogen_is": "a hydroxyl", "atoms_within_4_Å_of_the_defect_or_described_below,_by_their_numbers_in_this_cell,_xyz_in_Å": "H 168: 0.00 0.00 0.00; O 122: 0.63 -0.72 0.18; O 102: -0.75 1.75 0.03; In 12: 2.29 0.36 1.06; In 16: 0.22 -2.29 1.57; In 28: -2.70 0.87 -0.02; O 135: -1.59 -1.66 -1.74; O 114: 2.47 1.25 -0.93; O 124: 1.05 1.51 2.45; In 22: -0.47 2.35 -1.96; In 35: -0.72 2.60 1.99; O 152: 1.99 -1.32 2.45; In 8: -2.92 -1.92 -0.06; O 163: -0.75 -1.27 3.20; O 109: -2.48 1.37 -2.15; O 94: 0.66 -3.65 -0.22; O 85: -1.68 -3.20 1.16; In 42: -0.17 -3.16 -2.19; O 118: 0.44 1.44 -3.55; O 104: -2.67 1.67 2.27; Zn 52: -2.25 -0.07 3.20", "about_this_form": ["Its H is bonded as at charge +1, and metals nearby trap the two further electrons. Except in Ga-rich films with no In, such forms nearly always lie over their site's form at +1 in HSE06, even with the Fermi level at the conduction edge.", "The film doesn't go back once this defect is undone, so its changes include a lasting rearrangement."], "nuclei": [{"nucleus": "²H of atom 168", "is": "a hydroxyl's H", "neighbours_(and_how_many_O_each_metal_has)": "nearest O at 0.976 and 1.90 Å; its O has In at 2.14 Å (6 O), In at 2.17 Å (6 O)", "C_Q_MHz": {"r²SCAN": 0.262, "LAK": 0.262, "HSE06": 0.263}, "η": {"r²SCAN": 0.05, "LAK": 0.05, "HSE06": 0.05}}, {"nucleus": "¹⁷O of atom 122", "is": "a hydroxyl's O", "neighbours_(and_how_many_O_each_metal_has)": "In at 2.14 Å (6 O), In at 2.17 Å (6 O); H at 0.976 Å", "from_the_defect_Å": 0.98, "in_the_perfect_film": "Zn at 1.99 Å (5 O), In at 2.01 Å (5 O), In at 2.05 Å (5 O)", "moved_from_there_Å": 3.08, "in_the_perfect_film_in_r²SCAN": {"C_Q_MHz": 4.65, "η": 0.27}, "C_Q_MHz": {"r²SCAN": -5.67, "LAK": -5.86, "HSE06": -5.73}, "η": {"r²SCAN": 0.84, "LAK": 0.73, "HSE06": 0.87}}, {"nucleus": "¹¹⁵In of atom 28", "is": "a metal with a share of the trapped electrons", "neighbours": "O at 2.14, 2.16, 2.20 and 2.42 Å; nearest metal In at 2.80 Å", "from_the_defect_Å": 2.84, "in_the_perfect_film": "O at 2.01, 2.07, 2.13, 2.14 and 2.31 Å; nearest metal In at 3.14 Å", "moved_from_there_Å": 0.34, "s_electrons_gained_in_r²SCAN": 0.11, "in_the_perfect_film_in_r²SCAN": {"C_Q_MHz": -253, "η": 0.35}, "C_Q_MHz": {"r²SCAN": -316, "LAK": -332, "HSE06": -338}, "η": {"r²SCAN": 0.07, "LAK": 0.08, "HSE06": 0.07}}, {"nucleus": "¹¹⁵In of atom 8", "is": "a metal with a share of the trapped electrons", "neighbours": "O at 2.14, 2.14, 2.16 and 2.16 Å; nearest metal In at 2.80 Å", "from_the_defect_Å": 3.5, "in_the_perfect_film": "O at 2.05, 2.09, 2.12, 2.12 and 2.13 Å; nearest metal Zn at 3.24 Å", "moved_from_there_Å": 0.38, "s_electrons_gained_in_r²SCAN": 0.07, "in_the_perfect_film_in_r²SCAN": {"C_Q_MHz": 298, "η": 0.21}, "C_Q_MHz": {"r²SCAN": -168, "LAK": -173, "HSE06": -178}, "η": {"r²SCAN": 0.93, "LAK": 0.93, "HSE06": 0.93}}], "other_atoms_within_4_Å": {"columns": "the atom (and its neighbours), its distance from the defect in Å, C_Q in MHz in the perfect film in r²SCAN, the same here in r²SCAN, LAK and HSE06, and η here in r²SCAN", "rows": ["O 102 (In3) 1.90 -4.24 4.00 3.71 4.19 0.75", "In 12 (6 O, was 5 O) 2.55 -183 114 110 120 0.48", "In 16 (6 O, was 5 O) 2.79 378 183 180 194 0.57", "O 135 (In3) 2.88 5.03 5.17 4.78 5.36 0.74", "O 114 (In2Zn) 2.92 4.99 5.05 4.77 5.27 0.47", "O 124 (In3) 3.06 4.98 3.29 3.02 3.53 0.41", "In 22 (5 O) 3.09 -224 -182 -180 -195 0.45", "In 35 (5 O, was 6 O) 3.35 192 227 225 235 0.07", "O 152 (In3Zn, was In2Zn) 3.42 5.37 2.73 2.52 2.84 0.72", "O 163 (In3Zn) 3.53 1.53 1.62 -1.56 1.64 0.99", "O 109 (In4) 3.55 -1.48 -1.91 -1.78 -2.03 0.84", "O 94 (In3Zn) 3.72 3.32 -2.44 -2.31 -2.52 0.96", "O 85 (In4) 3.80 -1.65 1.94 1.77 2.05 0.38", "In 42 (5 O) 3.85 262 271 267 289 0.56", "O 118 (In2Zn) 3.86 5.19 5.07 4.66 5.34 0.46", "O 104 (In3Zn2) 3.88 1.96 -0.71 -0.68 -0.86 0.70", "Zn 52 (4 O, was 5 O) 3.92 10.0 26.2 26.8 26.5 0.48"]}, "run_times": ["r²SCAN ground state, with core levels and field gradients, in VASP, 2 runs (168 to 169 atoms): 621 to 677 s each on 16 vCPUs (AMD EPYC).", "LAK ground state, with core levels and field gradients, in VASP (169 atoms): 548 s on 16 vCPUs (AMD EPYC).", "HSE06 ground state, with core levels and field gradients, in VASP (169 atoms): 2,662 s on 16 vCPUs (AMD EPYC)."]}